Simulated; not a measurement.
{"formula": "YNiBN", "space_group": "P4/nmm", "property": "relaxed structure and formation energy", "method": {"name": "r²SCAN", "program": "dft", "known_error": "On compounds other than oxides and halides in our tests, it missed measured formation enthalpies by 0.06 eV per atom and volumes by 1.6% on average. Its competing phases and elements may have used any of our builds. Put on one zero, their energies agreed within 0.13 meV per atom in nine of ten, but about one magnetic run in fifty ended in another state."}, "notes": ["A learned potential took the relaxation's first steps, and DFT finished it. No distortion of lower symmetry was looked for, except any that an order of spins or orbitals brings, so the crystal may be unstable against one.", "The hull is built from a list of measured and predicted phases of these elements, in the same method. Most of those were relaxed by a learned potential and then loosely by DFT, which in a few left the potential's cell as it was.", "In our tests the cohesive energies of 22 transition metals missed by 0.4 eV per atom on average, and a compound carries its elements' errors in proportion.", "The states at the Fermi level are averaged over about 0.1 eV.", "Our list of phases has no other structure of this formula, so none was compared."], "values": {"formation_energy_eV_per_atom": -1.213, "energy_above_hull_meV_per_atom": 0, "cohesive_energy_eV_per_atom": 6.15, "band_gap_eV": 0.0, "states_at_fermi_level_per_eV_per_atom": 0.33, "unenhanced_sommerfeld_coefficient_mJ_per_K2_per_mol_of_atoms": 0.78, "density_g_per_cm3": 6.31, "volume_Å3_per_atom": 11.34, "magnetic_order": "none", "dimensions_of_bonding": 3, "is_polar": false, "nearest_neighbours_Å": {"B–N": 1.46, "Ni–B": 2.12, "Y–N": 2.36}, "neighbours": {"Y": "5 N (1 at 2.36 and 4 at 2.46 Å), 4 B at 2.77 Å, 4 Ni at 3.04 Å and 8 Y (4 at 3.47 and 4 at 3.53 Å)", "Ni": "4 B at 2.12 Å, 4 Ni at 2.45 Å and 4 Y at 3.04 Å [NiB₄ tetrahedron]", "B": "1 N at 1.46 Å and 4 Ni at 2.12 Å", "N": "1 B at 1.46 Å and 5 Y (1 at 2.36 and 4 at 2.46 Å)"}, "lowest_mixture_of_other_formulas": [{"formula": "Y3Ni2B2N3", "space_group": "I4/mmm", "share_of_atoms": 0.78, "formation_energy_eV_per_atom": -1.365, "structure_is_by_analogy": true}, {"formula": "YNi12B6", "space_group": "R-3m", "share_of_atoms": 0.135, "formation_energy_eV_per_atom": -0.398, "structure_is_from": "the Materials Project"}, {"formula": "YNiB4", "space_group": "I4/mmm", "share_of_atoms": 0.053, "formation_energy_eV_per_atom": -0.631, "structure_is_from": "the Materials Project"}, {"formula": "BN", "space_group": "P6_3/mmc", "share_of_atoms": 0.032, "formation_energy_eV_per_atom": -1.379, "structure_is_from": "the Materials Project"}], "energy_above_that_mixture_meV_per_atom": -16}, "structure": {"origin_choice": 2, "cell": {"a": 3.472, "c": 7.531}, "sites": [["Y", "2c", 0.25, 0.25, 0.3314], ["Ni", "2a", 0.75, 0.25, 0], ["B", "2c", 0.25, 0.25, 0.8393], ["N", "2c", 0.25, 0.25, 0.6449]], "relaxed_in": "r²SCAN", "before_relaxation": {"source": "a calculated one, made by putting other elements into a structure from the Materials Project or the Crystallography Open Database and relaxing it with the learned potential PET-OMat", "space_group": "P4/nmm", "origin_choice": 2, "cell": {"a": 3.486, "c": 7.53}, "sites": [["Y", "2c", 0.25, 0.25, 0.3323], ["Ni", "2a", 0.75, 0.25, 0], ["B", "2c", 0.25, 0.25, 0.839], ["N", "2c", 0.25, 0.25, 0.6433]]}}, "notes_on_the_results": {"notes": ["Through its 5 N, Y shares edges with 8 Y, and corners with 4 Y (Y–N–Y 172°). That count leaves out Ni and B.", "The formation energy is relative to hcp Y (ferromagnetic in r²SCAN, unlike the real metal; the moments lower that metal by about 40 meV per Y atom), ferromagnetic fcc Ni, α-rhombohedral B and N₂ molecules.", "The relaxed crystal is itself among the listed phases, one built by analogy with a form of LaNiBN.", "No lower state came from starting with parallel or opposed spins."]}, "run_times": {"relaxation_and_ground_state": ["The learned potential PET-OMat, first guess at the structure, which DFT may not use (8 atoms): 12 s on 4 vCPUs (Intel Xeon).", "r²SCAN single point, 11 runs: from 7 s (8 atoms, 392 k-points, light settings) to 23 s (16 atoms, 196 k-points, spin-polarised, light settings) on 4 vCPUs (AMD EPYC), summing to 2.3 min.", "r²SCAN single point, 2 runs (16 atoms, spin-polarised, light settings): 7 s (192 k-points) and 13 s (250 k-points) on 16 vCPUs (AMD EPYC).", "r²SCAN relaxation (8 atoms, 432 k-points, 7 steps): 19 s on 4 vCPUs (AMD EPYC).", "r²SCAN single point with band energies (8 atoms, 486 k-points, bands at 234 k-points): 17 s on 4 vCPUs (AMD EPYC).", "Together these used 18 vCPU-minutes."]}}